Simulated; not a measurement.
{"title": "A matched pair for the selective deposition of Mo: MoCl₅, with Et₂S₂ as the inhibitor, on TiN(100) and on SiO₂", "precursor": "MoCl₅ [molybdenum pentachloride]", "inhibitor": "Et₂S₂ [diethyl disulfide]", "series": ["Selective deposition: MoCl₅ [molybdenum pentachloride], after each inhibitor, on two surfaces. The first is bare TiN(100), and the second is amorphous SiO₂ with 4.1 OH per nm²"], "method": "Plane-wave PAW DFT, on periodic slabs. Learned potentials quenched any glass and proposed the poses and paths, and r²SCAN+rVV10 refined the lowest, so it gives the structures, bond lengths and charges. The other functionals' energies are single points on those structures, with hybrids only where the slab has a gap. A lower pose or path may exist, and only a few sorts of first reaction were searched. On a layer those were up to three sorts at what is left of the surface, and one attack on the inhibitor.", "known_errors": "Such calculations failed our test of whether they predict a measured selectivity. A kinetic rule, which we fixed beforehand, turned their energies into a call of growth on one surface, on the other, or with no selectivity. It was right for 22 of 50 published cases (44%), where always saying “no selectivity” is right for 25. Of the 25 selective cases it got 6 and had 3 backwards, and it called 9 of the other 25 selective. Where all the functionals agreed it was right for 19 of 38. On 24 further cases it got 11, as does that same guess. This tests the slabs, the energies and that rule together, and says nothing of any one energy's accuracy. The simpler comparisons of rates that are given here weren't tested themselves, and neither they nor the methods' agreement should be read as a forecast of whether or where a film grows. Each surface is one small, ideal patch, which is taken to stay as it is. A rate is that of the most reactive site that was found, however scarce, so a face with few such sites can seem as reactive as one with many. Steps, grain boundaries, dirt, later reactions, the precursor's decomposition in the gas and the growth of nuclei are left out, so a ratio of first steps' rates isn't a film's selectivity. This method's transition states missed our check against measurements: r²SCAN+rVV10 put 18 of 19, mostly of small molecules on silicon and metals, lower against the gas than experiments do, and was off by 0.38 eV on average (76% of their mean size, or 3.7 decades in a rate at 250 °C), and rev-vdW-DF2 by 0.30 eV (59%). A second check judged r²SCAN+rVV10's mean errors by pass marks that we fixed beforehand. Its measurements are mostly of small molecules, and its desorptions mostly of weakly bound ones, near 200 K. The 55 free-energy barriers to desorption from metals were 22% off, mostly too high, which passes, but is no better than guessing one value for all (rev-vdW-DF2 was 30% off, mostly too low, and misses). Without Au and Ag r²SCAN+rVV10's error is 32%, which would miss. The 31 on bare oxides and graphite were 18% off, which passes (rev-vdW-DF2 was 29% off, and misses). The 20 prefactors of desorption were 1.5 decades off, mostly too high, which only just passes, but is no better than guessing one value for all. The 16 free-energy barriers to a first reaction on metals were 26% off, mostly too low, which misses (rev-vdW-DF2 was 26% off, mostly too low, and misses). The 14 free-energy barriers to a layer's decomposition on metals were 51% off, mostly too high, which misses, and is no better than guessing one value for all (rev-vdW-DF2 was 50% off, and misses). The worst was four times too high, in a perfect layer that left its fragments no free site, and 3 more layers gave no value. The 10 chances that a precursor reacts at a collision were 4.2 decades off, too high in 8, which misses, and is no better than guessing one value for all (rev-vdW-DF2 was 4.0 decades off, too high in 8, and misses). About half of those references are our estimates from the dose that saturates a face, whereas the calculation is for its best site. The 12 chances that H₂ or CH₄ reacts at a collision with a metal were 1.6 decades off, too high in 12, which passes (rev-vdW-DF2 was 1.0 decades off, too high in 10, and passes). The 43 full layers' densities were 27% off, which misses. On metals the outcome was right for 42 of 43 molecules that react on heating, and 18 of 27 that leave whole, which misses. Another 5 of its slowest cases hadn't ended. No rate was checked for a precursor of Mo, Ru or Hf, on a native oxide, or for any precursor on a layer. The SiO₂ slab isn't in its lowest form. The values here count from the slab as it was prepared, unless they say otherwise.", "definitions": "Energies are electronic ones, in eV, with no zero-point term. A binding energy, a top and a reaction energy count from the surface and the molecule apart, and are negative where they lie lower. A reaction's top is its highest saddle, or what stands in for one, and its products may lie higher still. Its barrier is that top above the whole molecule's bound state, as it's given. No barrier was searched between that state and the gas or a path's start, so the desorption barrier is taken as the binding's size. A reaction's values are those of the site where its path was followed, and its product may lie lower at another. A table of the fastest reaction's rates takes each method's own fastest at each temperature. But on a layer each reaction's way in from the gas was followed too, and gives the top where it's the harder step. A layer's loss counts from the intact layer, with any co-reactant apart. It's that of one of the better-held molecules, so a weaker one may go sooner, and the last ones later. A method that has no value for it is given r²SCAN+rVV10's in the fates. Those and the uptakes are a freshly dosed layer's, before any co-reactant. A star marks what is bound to the surface, and ·H a molecule or ligand that has taken up a hydrogen.", "rates": {"about": "Rates are by transition-state theory, from each named method's energies on r²SCAN+rVV10's structures, with a value for each temperature. The spread is the range of the methods' logarithms. rev-vdW-DF2 and optB88-vdW are close kin, so their agreement shows little. Gases are ideal, with their translation, rigid rotation, symmetry number and spin. Calculated vibrations are r²SCAN+rVV10's harmonic ones, of the whole molecule and of the surface's light atoms that it engages. A small imaginary one counts as real, and any under 50 cm⁻¹ is raised to that. Vibrations from the clean face are r²SCAN+rVV10's harmonic ones for the same sort of state without the inhibitor, so they leave out any entropy that crowding takes. Estimated vibrations come from a rule of ours, which turns a gas's rigid motions into soft vibrations and is fitted to calculated ones, so their prefactors are only typical ones. On 919 calculated states, most of them outside that fit, it misses the free energy's thermal part by 12% on average (about 13-fold in a rate at 280 °C), and by far more with bulky ligands, so it's shifted to match a like calculated state where there is one. Every site is taken to cover 0.2 nm², to match the calculated one, to ignore its neighbours and to trap each molecule that strikes it while it's empty. Desorption follows from that by detailed balance. “At once” marks a constant over kT/h, about 10¹³ s⁻¹, where this theory fails and no spread is given. A reaction's rate is how fast an unreacted site is converted for good, if that were its only reaction. A product can fall back until its by-product leaves, or until a further step uses it up, which is assumed to take a second. Only the time that a site spends unreacted is counted, so a rate can exceed that step's. A reaction with no barrier, whose product lies below the bound molecule, is taken straight from the gas, with no wait as that molecule, so its rate is an upper limit. A layer's group that leaves as a molecule counts as lost only once it's in the gas. The rate includes the wait for a molecule, so it can't exceed the collisions, and methods that all reach that limit may still differ on the barrier. Tunnelling, other conformers and a weakly bound molecule's free gliding are left out, so the spread isn't the whole error. These are single steps on an ideal face, and not rates of growth.", "celsius": [250, 400, 550], "pressures_Pa": {"precursor": 10, "inhibitor": 100}}, "surfaces": {"TiN(100)": {"is": "bare TiN(100)", "work_function_eV": {"r²SCAN+rVV10": 2.79}}, "SiO₂": {"is": "amorphous SiO₂ with 4.1 OH per nm²", "note": "This is one patch of 1.5 nm² of one glass, whose sites differ from each other and from other patches'. It has strained small rings, and hollows about 5 Å deep.", "slab's_band_edges_from_the_vacuum_eV": {"r²SCAN+rVV10": {"highest_filled": -8.15, "lowest_empty": -1.93}, "HSE06-D3(BJ)": {"highest_filled": -9.09, "lowest_empty": -1.75}}}}, "precursor_on_the_clean_surfaces": {"TiN(100)": {"cell": "1.16 nm², 104 atoms before the gas, 3×3 k-points and 510 eV", "whole_molecule": {"held_by": "4 bonds between its Cl and the face's Ti and 1 bond between its Mo and the face's N", "shortest_distances_Å": {"its Cl to the face's Ti": 2.42, "its Mo to the face's N": 2.23}, "its_most_stretched_bond": "Mo–Cl, by 10%", "bader_charge_of_the_bound_molecule_e": -1.43, "binding_energy_eV": {"r²SCAN+rVV10": -6.57, "rev-vdW-DF2": -5.69, "optB88-vdW": -5.89, "spread": "0.88 eV (13%)"}, "vibrations": "calculated", "desorption": {"log10_prefactor_per_second_at_400_C": 18.9, "log10_rate_constant_per_second": {"r²SCAN+rVV10": [-43.1, -29.3, -20.5], "rev-vdW-DF2": [-34.6, -22.7, -15.1], "optB88-vdW": [-36.6, -24.2, -16.4], "spread": [8.5, 6.6, 5.4]}}}, "fastest_reaction_by_r²SCAN+rVV10_at_400_C": {"equation": "MoCl₅ → MoCl₄* + Cl*", "doubts": ["Some of these results are doubtful; see the notes after them."], "sort": "scission of its Mo–Cl bond", "lengths_at_its_top_Å": {"Mo–Cl, parting": 3.46}, "bader_charge_of_the_gas's_atoms_at_its_end_e": -1.78, "reaction_energy_eV": {"r²SCAN+rVV10": -6.79, "rev-vdW-DF2": -5.97, "optB88-vdW": -6.19, "spread": "0.82 eV (12%)"}, "vibrations": "calculated", "log10_prefactor_per_second_at_400_C": 12.8, "notes_on_the_results": {"doubts": ["By r²SCAN+rVV10 at 400 °C its product mostly falls back, so its rate rests on the assumed further step, and would be higher if that is quicker."]}}}, "SiO₂": {"whole_molecule": {"held_by": "1 bond between its Mo and the face's O and 1 hydrogen bond between its Cl and the face's H", "shortest_distances_Å": {"its Mo to the face's O": 2.28, "its Cl to the face's H": 2.11}, "bader_charge_of_the_bound_molecule_e": -0.04, "binding_energy_eV": {"r²SCAN+rVV10": -1.08, "rev-vdW-DF2": -0.9, "optB88-vdW": -1.18, "HSE06-D3(BJ)": -1.15, "spread": "0.28 eV (26%)"}, "vibrations": "calculated", "desorption": {"log10_prefactor_per_second_at_400_C": 17.6, "log10_rate_constant_per_second": {"r²SCAN+rVV10": [8.3, 10.4, 11.7], "rev-vdW-DF2": [10.0, 11.7, 12.8], "optB88-vdW": [7.4, 9.7, 11.1], "HSE06-D3(BJ)": [7.6, 9.9, 11.3], "spread": [2.6, 2.0, 1.7]}}}, "fastest_reaction_by_r²SCAN+rVV10_at_400_C": {"equation": "O–H* + MoCl₅ → O–MoCl₄* + HCl", "doubts": ["Some of these results are doubtful; see the notes after them."], "sort": "exchange of its Cl with the face's O–H", "lengths_at_its_top_Å": {"O–H, parting": 1.83, "H–Cl, forming": 1.31, "Mo–O, forming": 1.96}, "reaction_energy_with_the_by_product_in_the_gas_eV": {"r²SCAN+rVV10": -0.2, "rev-vdW-DF2": -0.15, "optB88-vdW": -0.4, "HSE06-D3(BJ)": -0.35, "spread": "0.25 eV (125%)"}, "the_same_with_the_product_settled_to_a_lower_form_which_the_rates_do_not_use_eV": {"r²SCAN+rVV10": -0.67, "rev-vdW-DF2": -0.5, "optB88-vdW": -0.65, "HSE06-D3(BJ)": -0.72, "spread": "0.22 eV (33%)"}, "desorption_barrier_of_the_by_product_eV": {"r²SCAN+rVV10": 0.34, "rev-vdW-DF2": 0.31, "optB88-vdW": 0.4, "HSE06-D3(BJ)": 0.37, "spread": "0.09 eV (26%)"}, "vibrations": "calculated", "log10_prefactor_per_second_at_400_C": 13.3, "notes_on_the_results": {"doubts": ["Another proposed path, which might be lower, came to nothing in DFT."]}}, "other_reactions": [{"equation": "MoCl₅ → MoCl₄* + Cl*", "no_result": "DFT followed it, but its top, its product or its rate was unsound, so its values are left out. As calculated it wasn't clearly faster than those that are given, though it might be."}]}}, "inhibitor_on_the_clean_surfaces": {"TiN(100)": {"cell": "1.16 nm², 104 atoms before the gas, 3×3 k-points and 510 eV", "whole_molecule": {"held_by": "1 bond between its S and the face's Ti", "shortest_distances_Å": {"its S to the face's Ti": 2.62}, "bader_charge_of_the_bound_molecule_e": -0.09, "binding_energy_eV": {"r²SCAN+rVV10": -1.08, "rev-vdW-DF2": -0.93, "optB88-vdW": -1.09, "spread": "0.16 eV (15%)"}, "vibrations": "calculated", "desorption": {"log10_prefactor_per_second_at_400_C": 17.0, "log10_rate_constant_per_second": {"r²SCAN+rVV10": [7.7, 9.8, 11.1], "rev-vdW-DF2": [9.2, 10.9, 12.0], "optB88-vdW": [7.6, 9.8, 11.0], "spread": [1.6, 1.1, 1.0]}}}, "fastest_reaction_by_r²SCAN+rVV10_at_400_C": {"equation": "Et₂S₂ → C₂H₅S* + C₂H₅S*", "doubts": ["Some of these results are doubtful; see the notes after them."], "sort": "scission of its S–S bond", "bader_charge_of_the_gas's_atoms_at_its_end_e": -1.18, "reaction_energy_eV": {"r²SCAN+rVV10": -3.01, "rev-vdW-DF2": -2.58, "optB88-vdW": -2.82, "spread": "0.43 eV (14%)"}, "vibrations": "calculated", "notes_on_the_results": {"doubts": ["No barrier was found on the path to its product, so its rate is an upper limit.", "Its reaction energy is that of a lower form of the product, to which no way was calculated."]}}}, "SiO₂": {"whole_molecule": {"held_by": "2 hydrogen bonds between its S and the face's H", "shortest_distances_Å": {"its S to the face's H": 2.28}, "bader_charge_of_the_bound_molecule_e": 0.09, "binding_energy_eV": {"r²SCAN+rVV10": -1.04, "rev-vdW-DF2": -1.01, "optB88-vdW": -1.28, "HSE06-D3(BJ)": -1.19, "ωB97M-V": -1.06, "spread": "0.27 eV (26%)"}, "vibrations": "calculated", "desorption": {"log10_prefactor_per_second_at_400_C": 16.6, "log10_rate_constant_per_second": {"r²SCAN+rVV10": [8.1, 10.0, 11.2], "rev-vdW-DF2": [8.4, 10.2, 11.4], "optB88-vdW": [5.7, 8.2, 9.7], "HSE06-D3(BJ)": [6.6, 8.8, 10.2], "ωB97M-V": [7.9, 9.9, 11.1], "spread": [2.7, 2.0, 1.7]}}}, "reactions": "None was found, of the sorts that are searched."}}, "inhibitor_layers": {"TiN(100)": {"form": "a layer of C₂H₅S from Et₂S₂, held by S–Ti bonds (Et₂S₂ → 2 C₂H₅S*)", "doubts": ["Some of these results are doubtful; see the notes after them."], "molecules_in_the_cell": 5, "molecules_per_nm2": 2.8, "height_Å": 5.3, "bonds_to_the_face": {"S–Ti": {"for_each_molecule": 4.0, "mean_Å": 2.57}}, "share_of_the_face_hidden_from_above": 0.97, "widest_opening_from_above_Å": 0.9, "widest_opening_with_one_missing_Å": 2.7, "energy_of_adding_the_first_eV": {"r²SCAN+rVV10": -2.97, "rev-vdW-DF2": -2.53, "optB88-vdW": -2.76, "spread": "0.44 eV (15%)"}, "loss_by_heat": {"equation": "C₂H₅S* → C₂H₄ + SH*", "doubts": ["Some of these results are doubtful; see the notes after them."], "reaction_energy_with_the_by_product_in_the_gas_eV": {"r²SCAN+rVV10": 1.46, "rev-vdW-DF2": 1.34, "optB88-vdW": 1.39, "spread": "0.12 eV (8%)"}, "vibrations": "calculated and estimated", "log10_rate_per_molecule_per_second": {"rev-vdW-DF2": [-3.7, 2.9], "optB88-vdW": [-3.3, 0.7, 3.2]}, "notes_on_the_results": {"doubts": ["The layer is crowded, in that its weakest molecule gains 0.5 eV less than a lone one in r²SCAN+rVV10. Any one molecule's loss can relieve that, so a fast loss may only thin the layer."]}}, "notes_on_the_results": {"doubts": ["The program warned of the cell with 5 molecules (density in vacuum).", "The program warned of the cell with 6 molecules (density in vacuum)."]}}, "SiO₂": {"no_layer": "No layer was built, since by r²SCAN+rVV10 the whole molecule leaves within a second even at 100 °C, and no reaction that was found would leave a lasting product within an hour at 1 kPa and up to 400 °C."}}, "precursor_on_a_full_layer": {"TiN(100)": {"note": "These take the layer as given, though r²SCAN+rVV10 doesn't show it to stay at 550 °C.", "cell": "1.78 nm², with 240 atoms in the slab and its layer, 2×2 k-points and a cutoff of 510 eV", "doubts": ["Some of these results are doubtful; see the notes after them."], "whole_molecule": {"held_by": "the charge that it has traded with the surface, with no bond or hydrogen bond, going by distances", "shortest_distances_Å": {"its Cl to an inhibitor's S": 3.41}, "height_of_its_Mo_above_the_undisturbed_layer's_highest_heavy_atom_Å": 2.0, "bader_charge_of_the_bound_molecule_e": -0.77, "binding_energy_eV": {"r²SCAN+rVV10": -1.58, "rev-vdW-DF2": -1.16, "optB88-vdW": -1.44, "spread": "0.42 eV (27%)"}, "vibrations": "estimated", "desorption": {"log10_prefactor_per_second_at_400_C": 16.8, "log10_rate_constant_per_second": {"r²SCAN+rVV10": [3.0, 6.1, 8.1], "rev-vdW-DF2": [7.0, 9.2, 10.6], "optB88-vdW": [4.3, 7.2, 8.9], "spread": [4.0, 2.5]}}}, "notes_on_the_results": {"doubts": ["The bound precursor is partly or wholly an ion, with no bond to the face or the layer. Such ions repel, so this binding holds only for about one to a cell, and doesn't show that they would fill the sites. No hybrid checked that transfer of charge, which semilocal functionals tend to overstate."]}}}, "comparison": {"about": "These are calculated steps on ideal slabs, and no forecast of whether or where a film grows, even where the methods agree. A rule that we built on such steps called 22 of 50 published cases of selective deposition rightly (44%), where always saying “no selectivity” gets 25. What follows comes from the same states as the rates above. The precursor's uptake is how often an empty site gains it for at least a second. Where the bound molecule stays that long, every collision is assumed to count, less any that a calculated saddle before that state turns back. Otherwise it's the collisions times the chance of its likeliest reaction that leaves its central atom there. It has a range where a product can fall back or carry that atom off, or where the whole molecule, if it ignored its neighbours, would fill most sites but leaves within a second, as the further step that uses that state up takes a second or no time. Where r²SCAN+rVV10 has a by-product leave within that second, its calculated exit is the further step, and gives no range. By our own criterion the inhibitor stays where a lone molecule takes the layer's form within 100 s at 100 Pa, and then can't return to the gas within a second. A form that loses an H to a metal, or an acidic one to a bare metallic nitride's N or a metal's adsorbed O (whose hop to the metal is assumed), stays instead unless it's over 0.2 eV uphill in free energy, with that H adsorbed or gone as H₂ at 0.1 Pa, and always where we lack the H's energy. The layer is then taken to be complete, unless heat removes one of its molecules, or takes one over the top of a scission on a metal (other than a β hydrogen's), within a second, which may only thin it, and the precursor then has no rate. Nor has it where a form that wouldn't last crosses such a top, or loses one of two fragments other than H, sooner than it returns to the gas. Otherwise, where no form stays the surface is taken to be clean, though a few molecules may still break there, and where only another form does, whose layer wasn't calculated, the precursor has no rate. A layer is full by our own cut-off on what a further molecule gains, and a missing molecule's site is as it was before the inhibitor came. Further bonds, cross-links and reactions of a molecule's leftover ligands are left out, and only a few sorts of loss were searched. A form that has given off a by-product is assumed not to return, though on a hydroxylated oxide it might, by taking a neighbouring OH's proton.", "the_inhibitor's_fate": {"TiN(100)": {"rev-vdW-DF2": ["stays", "thins or decomposes", "thins or decomposes"], "optB88-vdW": ["stays", "thins or decomposes", "thins or decomposes"]}, "SiO₂": {"r²SCAN+rVV10": ["doesn't stay", "doesn't stay", "doesn't stay"], "rev-vdW-DF2": ["doesn't stay", "doesn't stay", "doesn't stay"], "optB88-vdW": ["doesn't stay", "doesn't stay", "doesn't stay"], "HSE06-D3(BJ)": ["doesn't stay", "doesn't stay", "doesn't stay"], "ωB97M-V": ["doesn't stay", "doesn't stay", "doesn't stay"]}}, "log10_of_the_precursor's_uptake_on_TiN(100)_over_that_on_SiO₂": {"without the inhibitor": {"r²SCAN+rVV10": [2.2], "rev-vdW-DF2": [2.0, 2.5, 2.8], "optB88-vdW": [0.0, 0.4]}}, "at_400_C": {"without the inhibitor": "By r²SCAN+rVV10, on TiN(100) the precursor binds by 6.6 eV and stays, and is assumed to be taken up at every collision, which is an upper limit, as any barrier on its way in is left out. On SiO₂ the precursor is taken up by reacting (O–H* + MoCl₅ → O–MoCl₄* + HCl), at about 10^2 s⁻¹. On SiO₂ that reaction may have an easier way than the one that is given, so the rate may be too low. Its calculated uptake is at least tenfold faster on TiN(100) by r²SCAN+rVV10 and rev-vdW-DF2, but within tenfold on the two by optB88-vdW. It's over 1 s⁻¹ on both by all 3 methods."}}, "run_times": {"about": "Measured hours of all the calculations that this pair draws on, most of which other records share. A card is a GPU.", "programs": ["dft", "dft", "PET-MAD-S 1.6.0", "simple-dftd3 1.7"], "r²SCAN+rVV10": {"core_hours": 1601.68}, "rev-vdW-DF2": {"core_hours": 148.44}, "optB88-vdW": {"core_hours": 155.09}, "HSE06-D3(BJ)": {"core_hours": 3.71, "card_hours": 0.06}, "ωB97M-V": {"core_hours": 3.42, "card_hours": 0.01}, "searches, and other runs": {"core_hours": 427.28, "card_hours": 0.11}}}